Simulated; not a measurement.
{"formula": "K4CrPu3S8", "space_group": "R-3m", "property": "relaxed structure and formation energy", "method": {"name": "r²SCAN+rVV10", "program": "dft", "known_error": "On compounds of Pa to Cm in our tests, with or without rVV10, it missed over 50 measured formation enthalpies by 0.07 to 0.08 eV per atom and 147 volumes by 2.2% on average."}, "notes": ["A learned potential took the relaxation's first steps, and DFT finished it. No distortion of lower symmetry was looked for, except any that an order of spins or orbitals brings, so the crystal may be unstable against one.", "The values with spin–orbit coupling rest on a further run, with no atom moved and the spins started along c. All the others leave it out. With Pa to Cm we haven't tested the coupling's effect on the formation energy against measurement, and it can differ much between functionals and between programs.", "The hull is built from a list of measured and predicted phases of these elements, in the same method. Most of those were relaxed by a learned potential and then loosely by DFT, which in a few left the potential's cell as it was.", "In our tests the cohesive energies of 22 transition metals missed by 0.4 eV per atom on average, and a compound carries its elements' errors in proportion.", "In our tests the cohesive energies of Th to Cm missed by up to 1 eV per atom.", "The density takes Pu's mass number as 244.", "A label such as K1 counts that element's sites, in the structure's order.", "Our list of phases has no other structure of this formula, so none was compared.", "A partly filled 5f shell has several states in r²SCAN, and a calculation can end in one that is up to 0.1 eV per atom above the lowest, with another gap and another ranking of the magnetic orders.", "The moments on plutonium are the spins alone, without the orbital moment, which opposes the spin and is usually as large or larger. The real moments on plutonium, and their order, may be quite different, or they may vanish. With five 5f electrons plutonium's real moment is about 1 μB at most, and with six it is zero, so a larger spin here doesn't mean a larger real moment.", "Plutonium has no stable isotope, so this crystal is radioactive.", "Whether the band gap is direct is left open, since the calculated cell is nearly 4 copies of a smaller one, whose bands it folds together. r²SCAN puts the filled 5f levels of plutonium too high and the empty ones too low, so the real gap may be much wider than r²SCAN's.", "With spin–orbit coupling a gap in r²SCAN+rVV10 is usually too narrow, so it needn't be nearer the real one than the gap without.", "r²SCAN+rVV10 can choose the wrong magnetic order, or give one to a crystal that really has none."], "caution": "Some of these results are doubtful; see the notes after them.", "structure": {"cell": {"a": 8.025, "c": 21.668}, "sites": [["K", "3a", 0, 0, 0], ["K", "9e", 0.5, 0, 0], ["Cr", "3b", 0, 0, 0.5], ["Pu", "9d", 0.5, 0, 0.5], ["S", "6c", 0, 0, 0.237], ["S", "18h", 0.1545, 0.8455, 0.565]], "relaxed_in": "r²SCAN+rVV10", "before_relaxation": {"source": "a calculated one from the Alexandria database", "space_group": "R-3m", "cell": {"a": 8.017, "c": 21.91}, "sites": [["K", "3a", 0, 0, 0], ["K", "9e", 0.5, 0, 0], ["Cr", "3b", 0, 0, 0.5], ["Pu", "9d", 0.5, 0, 0.5], ["S", "6c", 0, 0, 0.2344], ["S", "18h", 0.1575, 0.8425, 0.564]]}}, "values": {"formation_energy_eV_per_atom": -1.755, "energy_above_hull_meV_per_atom": 45, "cohesive_energy_eV_per_atom": 4.45, "band_gap_eV": 0.37, "density_g_per_cm3": 4.93, "volume_Å3_per_atom": 25.18, "magnetic_order": "ferromagnetic", "kind_of_order_is_decided_in_this_method": false, "net_moment_μB_per_formula_unit": 18.0, "formation_energy_with_spin_orbit_eV_per_atom": -1.745, "band_gap_with_spin_orbit_eV": 0.25, "dimensions_of_bonding": 3, "is_polar": false, "nearest_neighbours_Å": {"Cr–S": 2.57, "Pu–S": 2.77, "K–S": 3.12}, "neighbours": {"K1": "6 S at 3.32 Å [KS₆ octahedron, angles 81 to 99°]", "K2": "6 S (2 at 3.12 and 4 at 3.14 Å) [KS₆ octahedron, angles 73 to 107°]", "Cr": "6 S at 2.57 Å [CrS₆ octahedron]", "Pu": "6 S (2 at 2.77 and 4 at 2.79 Å) [PuS₆ octahedron, angles 79 to 101°]", "S1": "3 Pu at 2.77 Å and 3 K at 3.12 Å", "S2": "1 Cr at 2.57 Å, 2 Pu at 2.79 Å and 3 K (2 at 3.14 and 1 at 3.32 Å)"}, "lowest_mixture_of_other_formulas": [{"formula": "KPuS2", "space_group": "R-3m", "share_of_atoms": 0.75, "formation_energy_eV_per_atom": -1.972, "structure_is_by_analogy": true}, {"formula": "KCrS2", "space_group": "R-3m", "share_of_atoms": 0.25, "formation_energy_eV_per_atom": -1.281, "structure_is_from": "the Materials Project"}], "energy_above_that_mixture_meV_per_atom": 45}, "notes_on_the_results": {"notes": ["Through its 6 S, Cr shares edges with 6 Pu. Through its 6 S, Pu shares edges with 2 Cr and 4 Pu. That count leaves out K.", "The formation energy is relative to bcc K, antiferromagnetic bcc Cr, distorted δ-Pu (not its usual form, antiferromagnetic in r²SCAN+rVV10, unlike the real metal) and orthorhombic S₈.", "The magnetic order is undecided, since the lowest states are too close to rank with confidence.", "The gap depends on the order: in r²SCAN+rVV10 and on the same k-points, another state, with opposed spins and no net moment, has a gap that is 0.08 eV wider.", "Spin–orbit coupling changes the gap by at most a third, and on average narrows the direct gaps by under a third of the least one, so the bands are taken not to be inverted by it.", "A run with spin–orbit coupling can settle in several states, so it was started both afresh and from the saved density of a run without the coupling. The start from the density gives the values with the coupling, since it ended 74 meV per Pu atom below the fresh start, which had no gap, or one under 0.05 eV. These starts can't rule out a still lower state. Each run that read the density was on the DFT code, and its time includes a repeat of the run that saved it."]}, "run_times": {"relaxation_and_ground_state": ["The learned potential PET-OMat, first guess at the structure, which DFT may not use (16 atoms): 6 s on 4 vCPUs (AMD EPYC).", "r²SCAN+rVV10 single point, 4 runs (16 atoms, spin-polarised): from 2.2 min (3×3×3 k-mesh, light settings) to 3.4 min (50 k-points, light settings) on 4 vCPUs (Intel Xeon), summing to 11 min.", "r²SCAN+rVV10 single point, 12 runs (spin-polarised): from 32 s (16 atoms, 3×3×3 k-mesh, light settings) to 13 min (32 atoms, 32 k-points, light settings) on 16 vCPUs, summing to 43 min.", "r²SCAN+rVV10 relaxation (16 atoms, 4×4×4 k-mesh, spin-polarised, 6 steps): 4.9 min on 16 vCPUs (Intel Xeon).", "r²SCAN+rVV10 single point with band energies, 4 runs (16 atoms, spin-polarised): from 58 s (3×3×3 k-mesh, bands at 13 k-points) to 2.9 min (100 k-points, bands at 61 k-points) on 16 vCPUs (Intel Xeon), summing to 7.1 min.", "r²SCAN+rVV10+SOC single point with band energies (16 atoms, 3×3×3 k-mesh, bands at 13 k-points): 4.7 min on 16 vCPUs (Intel Xeon).", "r²SCAN+rVV10+SOC single point with band energies, 2 runs (16 atoms, 3×3×3 k-mesh): 9.8 min (bands at 13 k-points) and 21 min (with a search for the band edges over many further k-points) on 4 vCPUs (Intel Xeon).", "Together these used 19 vCPU-hours."]}}